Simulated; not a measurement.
{"formula": "Sr4SnBi", "space_group": "P4/mmm", "property": "Bader charges", "method": {"name": "r²SCAN, with Bader's analysis of the density", "program": "our DFT code", "known_error": "In our tests on over 100 crystals, our DFT code's and VASP's mean charges of an element differed by 0.01 e in the median, and by about 0.3 e at most, in perchlorates, where our DFT code's match a calculation with all the electrons."}, "notes": ["A Bader charge is not an oxidation state: in a salt it's usually smaller, and in an alloy it also counts how the atoms share the space.", "Our own script averages the atoms' charges, and gives any maximum of the density on a bond between two like atoms of a non-metal or metalloid to those atoms.", "Electrons between the atoms, as in an electride, count as an atom's unless the density has a maximum there.", "The values leave out spin–orbit coupling."], "caution": "The crystal's structure or ground state is in some doubt; see the notes after the results.", "structure": {"cell": {"a": 5.642, "c": 7.978}, "sites": [["Sr", "4i", 0, 0.5, 0.2431], ["Sn", "1a", 0, 0, 0], ["Bi", "1d", 0.5, 0.5, 0.5]], "relaxed_in": "r²SCAN", "starting_structure": "a calculated one from the Alexandria database"}, "values": {"mean_charges_e": {"Sr": 1.29, "Sn": -2.82, "Bi": -2.33}, "mean_basin_volumes_Å3": {"Sr": 25.8, "Sn": 77.6, "Bi": 73.2}}, "ground_state": {"method": "r²SCAN", "program": "our DFT code", "energy_above_hull_meV_per_atom": 43, "magnetic_order": "ferromagnetic", "kind_of_order_is_decided_in_this_method": false}, "notes_on_the_results": {"notes": ["The remaining notes are on the crystal's structure and ground state.", "The magnetic order is undecided, since a rougher run with opposed spins, which are slight within the atomic spheres, ended near or below parallel spins and wasn't followed up. DFT often gives a metal weak moments that the real one lacks, so this one's may not be real."]}, "run_times": {"this_property": ["Our DFT code, r²SCAN single point with Bader charges (6 atoms, 392 k-points, spin-polarised): 71 s on 4 vCPUs (AMD EPYC)."]}}